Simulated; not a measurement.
{"formula": "CoCl2·H2O", "space_group": "Pna2_1", "property": "orbital make-up of the electronic states", "method": {"name": "r²SCAN+U+rVV10 (U = 2.3 eV on Co), with Löwdin's projections of the states", "program": "our DFT code", "known_error": "In our tests on eleven compounds of Cr to Ni, VASP's U, which acts on other orbitals than our DFT code's, gave the d states 1 to 9 points more of the valence edge, in one made the lowest empty state another band's, and moved the d states' centre up by up to 0.4 eV and the anion's p down by up to 0.6 in the five where those were compared, while another choice of orbitals often changes a share by 10 to 60% of itself."}, "notes": ["Our DFT code projects the states on free atoms' orbitals, made orthogonal by Löwdin's method, and our own script averages over energy, so counts and shares are approximate.", "A shell's centre is the mean energy of the middle 80% of its filled states, over all its element's atoms, and its marks are the means around their 10% and 90% points. Its count includes its share of the bonds, so a formally empty shell has one too.", "What a shell has below the lowest energy that is counted, as in the 2s bands of N, O and F, is left out, so its count can be short.", "Energies are from the valence-band top, and states are counted down to −12 eV. A shell may have gaps between its marks, so its centre is a mean and needn't be a level. Weight in a distant band can pull a mark far out, and the centre too.", "The U lowers the filled states of the shell that it acts on and raises the empty ones, so these figures depend on its size.", "The shares of the highest filled and the lowest empty state are means over any states that are degenerate with them. Those within 0.3 eV can differ, since a flatter band nearby can outweigh that state.", "The rest of the states lies in shells that aren't named, such as most elements' outer s, or in no orbital, as between the atoms. Most metals' empty p shells aren't projected on, so their neighbours' counts and shares take in part of that weight.", "The remaining notes are on the crystal's structure and ground state.", "In our tests on five chlorides and bromides, the gap in r²SCAN with a U was up to 1.5 eV too narrow.", "r²SCAN+U+rVV10 can choose the wrong magnetic order, or give one to a crystal that really has none.", "With a U, an order of the d orbitals can distort a crystal far more than it really does."], "caution": "The crystal's structure or ground state is in some doubt; see the notes after the results.", "values": {"filled_shells": {"Co 3d": {"electrons_per_atom": 7.2, "centre_eV": -2.72, "lower_mark_eV": -4.9, "upper_mark_eV": -0.5}, "O 2p": {"electrons_per_atom": 5.1, "centre_eV": -4.75, "lower_mark_eV": -8.1, "upper_mark_eV": -1.6}, "H 1s": {"electrons_per_atom": 0.3, "centre_eV": -7.61, "lower_mark_eV": -8.1, "upper_mark_eV": -3.7}, "Cl 3p": {"electrons_per_atom": 5.6, "centre_eV": -2.11, "lower_mark_eV": -4.1, "upper_mark_eV": -0.6}}, "shares_within_0.3_eV_of_the_valence_band_top_percent": {"Cl 3p": 67, "Co 3d": 30, "O 2p": 2, "the rest": 1}, "shares_within_0.3_eV_of_the_conduction_band_bottom_percent": {"Co 3d": 94, "O 2p": 2, "Cl 3p": 2, "the rest": 2}, "shares_of_the_highest_filled_state_percent": {"Cl 3p": 83, "Co 3d": 17}, "shares_of_the_lowest_empty_state_percent": {"Co 3d": 93, "O 2p": 2, "Cl 3p": 2, "the rest": 3}}, "structure": {"cell": {"a": 8.766, "b": 11.14, "c": 3.503}, "sites": [["Co", "4a", 0.179, 0.0206, 0], ["O", "4a", 0.1646, 0.6513, 0.4928], ["H", "4a", 0.0549, 0.6402, 0.5158], ["H", "4a", 0.1899, 0.7362, 0.5119], ["Cl", "4a", 0.0316, 0.1281, 0.4977], ["Cl", "4a", 0.1892, 0.4101, 0.0025]], "relaxed_in": "r²SCAN+U+rVV10 (U = 2.3 eV on Co)", "starting_structure": "a measured one from the Crystallography Open Database"}, "ground_state": {"method": "r²SCAN+U+rVV10", "program": "our DFT code", "energy_above_hull_meV_per_atom": 0, "magnetic_order": "antiferromagnetic"}, "notes_on_the_results": {"notes": ["The remaining notes are on the crystal's structure and ground state.", "The crystal's relaxation began in space group Pnma with 24 atoms in the primitive cell, and didn't keep that symmetry.", "The electrons with a U may settle in several states, and this is the lowest that a search found in this cell."]}, "run_times": {"this_property": ["Our DFT code, r²SCAN+U+rVV10 single point with density of states (24 atoms, 63 k-points, 560-point k-mesh for the density of states, spin-polarised): 2.5 min on 16 vCPUs (AMD EPYC)."]}}